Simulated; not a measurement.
{"formula": "Sr2SbO2Te2", "space_group": "C2/m", "property": "Mössbauer parameters", "of": {"nucleus": "121Sb"}, "method": {"name": "r²SCAN+rVV10", "program": "dft", "known_error": "In our tests its isomer shifts missed 16 measured ones by 0.5 mm/s on average, and its quadrupole couplings missed 83 measured ones of various elements, three of them Sb's, by 10% in the median."}, "notes": ["The parameters are for atoms at rest. Velocities are for the γ ray of 37.13 keV. The coupling is eQVzz, for the ground level's tabulated quadrupole moment Q of −543 mb (Stone, IAEA, INDC(NDS)-0833, 2021).", "The isomer shift is against InSb, from the density at the nucleus by a straight line that is fitted to the measured shifts of 16 sites. In our tests that line put InSb itself at +0.47 mm/s, and not at zero. How well it ranks similar crystals hasn't been tested.", "Spin–orbit coupling is left out, which can move the gradients at and beside Sb and Te. In our tests it moved some heavy elements' by next to nothing, and Bi's in Bi₂Se₃ by over half."], "values": {"sites": {"Sb": {"isomer_shift_mm_per_s": -2.56, "quadrupole_coupling_mm_per_s": -2.59, "Vzz_1e21_V_per_m2": 5.9, "asymmetry": 0.66, "Vzz_axis": "at 89° to its shortest bond (to O)"}}}, "structure": {"cell": {"a": 12.624, "b": 4.068, "c": 7.818, "beta": 120.91}, "sites": [["Sr", "4i", 0.2021, 0, 0.7707], ["Sb", "2a", 0, 0, 0], ["O", "4i", 0.1842, 0, 0.0713], ["Te", "4i", 0.4459, 0, 0.6836]], "relaxed_in": "r²SCAN+rVV10", "starting_structure": "a calculated one from the Alexandria database"}, "ground_state": {"method": "r²SCAN+rVV10", "program": "dft", "energy_above_hull_meV_per_atom": 106, "magnetic_order": "none"}, "notes_on_the_results": {"notes": ["By Löwdin's projections, Sb's valence shell holds 1.62 s and 2.28 p electrons, of which the p orbital along the axis of Vzz holds 0.81 electrons, and the two across it 0.73 each on average. These counts move charge from anions to cations, so they compare only between sites with like neighbours, and to about 0.03 electron. In our tests an imbalance of under 0.2 electron followed the gradient poorly. In a few test crystals an s electron was worth about −19 mm/s of shift, and a p electron +1."]}, "run_times": {"this_property": ["r²SCAN+rVV10 single point with electric field gradients, 2 runs (7 atoms): 14 s (1,152 k-points) and 24 s (2,304 k-points) on 16 vCPUs.", "r²SCAN+rVV10 single point (7 atoms, 576 k-points): 14 s on 16 vCPUs (AMD EPYC).", "Together these used 14 vCPU-minutes."]}}